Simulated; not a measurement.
{"formula": "GaTaO4", "space_group": "Pbcn", "property": "refractive index and optical absorption", "method": {"name": "r²SCAN by independent particles, moved to HSE06's gap, without excitons, local fields, phonons or spin–orbit coupling", "program": "dft", "known_error": "In our tests on 54 crystals with direct gaps over 1.2 eV, it missed the refractive index measured below the gap by 3% on average, while Abbe numbers were about a quarter too high, and absorption near the edge was often only half the measured."}, "notes": ["The onsets share the error of HSE06's gap. In our tests on 35 oxides of early transition metals to which it gave over 4 eV, HSE06's gap was always wider than the measured one, mostly an edge of absorption, by 1.0 eV on average.", "The remaining notes are on the crystal's structure and ground state.", "In a wide-gap oxide of Ti, V, Nb, Ta, Mo or W, the gap in r²SCAN is typically 0 to 15% below the measured edge of absorption, by our tests."], "caution": "The crystal's structure or ground state is in some doubt; see the notes after the results.", "structure": {"cell": {"a": 4.504, "b": 11.585, "c": 4.851}, "sites": [["Ga", "4c", 0, 0.0667, 0.25], ["Ta", "4c", 0, 0.3297, 0.25], ["O", "8d", 0.2298, 0.191, 0.0752], ["O", "8d", 0.2411, 0.0599, 0.5819]], "relaxed_in": "r²SCAN", "starting_structure": "a guess, made by putting other elements into another crystal's structure, and relaxing or resizing it with learned potentials"}, "values": {"refractive_index_at_long_wavelengths": 2.12, "electronic_permittivity": 4.51, "refractive_index_at_589_nm": 2.17, "refractive_index_at_589_nm_by_polarisation": {"along a": 2.21, "along b": 2.15, "along c": 2.16}, "birefringence_at_long_wavelengths": 0.044, "birefringence_at_589_nm": 0.056, "abbe_number": 32, "onset_of_direct_absorption_at_1_per_μm_eV": 5.11, "onset_above_band_gap_eV": 0.45, "onset_of_direct_absorption_at_10_per_μm_eV": 5.36, "direct_absorption_at_589_nm_per_μm": 0, "efficiency_of_an_ideal_solar_cell_0.5_μm_thick_by_direct_absorption_percent": 0.0}, "ground_state": {"method": "r²SCAN", "program": "dft", "energy_above_hull_meV_per_atom": 18, "magnetic_order": "none"}, "notes_on_the_results": {"notes": ["Every transition is moved up by 1.07 eV, which makes the least direct gap 4.70 eV, as in HSE06. The band gap in HSE06 is 4.66 eV, and without phonons nothing is absorbed between the two.", "The transition across r²SCAN's least direct gap, at Γ, is forbidden or nearly so: its Kane energy 2|p|²/m is under 0.01 eV. The first transition at that point whose mean Kane energy is 1 eV or more lies 0.78 eV higher.", "Direct absorption that is under 1 per μm, but can still matter in a thick piece, begins at the least direct gap of 4.70 eV.", "Some polarisation reaches 1 per μm at 4.91 eV, and at 5.22 eV all of them do, a spread of 0.31 eV. By axis, it is first reached at 5.12 eV along a, 5.22 eV along b and 4.91 eV along c.", "Up to 12 eV, the mean ε₂, smoothed by 0.1 eV, has a peak of 8.5 at 7.0 eV.", "The remaining notes are on the crystal's structure and ground state.", "The crystal lies 18 meV per atom above another structure of this formula, one built by analogy with a form of InTaO₄, in space group P2/c."]}, "run_times": {"this_property": ["HSE06 single point with band energies (24 atoms, 24 k-points, bands at 6 k-points): 17 s on 16 vCPUs (AMD EPYC).", "r²SCAN single point with independent-particle optics (24 atoms, 72 k-points, 181 bands, k·p interpolation between the k-points): 1.9 min on 4 vCPUs (AMD EPYC).", "r²SCAN single point with independent-particle optics (24 atoms, 72 k-points, 1 k-point for the optics, 58 empty bands): 26 s on 4 vCPUs (AMD EPYC).", "Together these used 14 vCPU-minutes."]}}